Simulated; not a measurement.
{"formula": "MgCuAgAl", "space_group": "F-43m", "property": "Bader charges", "method": {"name": "r²SCAN, with Bader's analysis of the density", "program": "our DFT code", "known_error": "In our tests on over 100 crystals, our DFT code's and VASP's mean charges of an element differed by 0.01 e in the median, and by about 0.3 e at most, in perchlorates, where our DFT code's match a calculation with all the electrons."}, "notes": ["A Bader charge is not an oxidation state: in a salt it's usually smaller, and in an alloy it also counts how the atoms share the space.", "Our own script averages the atoms' charges, and gives any maximum of the density on a bond between two like atoms of a non-metal or metalloid to those atoms.", "Electrons between the atoms, as in an electride, count as an atom's unless the density has a maximum there."], "values": {"mean_charges_e": {"Mg": 1.6, "Cu": -0.98, "Ag": -1.46, "Al": 0.83}, "mean_basin_volumes_Å3": {"Mg": 5.5, "Cu": 19.2, "Ag": 24.2, "Al": 12.6}}, "structure": {"cell": {"a": 6.266}, "sites": [["Mg", "4a", 0, 0, 0], ["Cu", "4c", 0.25, 0.25, 0.25], ["Ag", "4d", 0.75, 0.75, 0.75], ["Al", "4b", 0.5, 0.5, 0.5]], "relaxed_in": "r²SCAN", "starting_structure": "a calculated one from the Open Quantum Materials Database"}, "ground_state": {"method": "r²SCAN", "program": "our DFT code", "energy_above_hull_meV_per_atom": 84, "magnetic_order": "none"}, "run_times": {"this_property": ["Our DFT code, r²SCAN single point with Bader charges (4 atoms, 15×15×15 k-mesh): 13 s on 4 vCPUs (Intel Xeon)."]}}